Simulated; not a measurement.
{"formula": "Mg8Pt2In", "space_group": "C2/m", "property": "electric field gradients and quadrupole couplings", "method": {"name": "r²SCAN", "program": "dft", "known_error": "These runs use's own PAW data, which differ from the ground state's."}, "notes": ["The gradients are for atoms at rest. Vzz is the tensor's principal value of largest size. A coupling is the size of eQVzz/h, for the isotope's tabulated quadrupole moment Q (Stone, IAEA, INDC(NDS)-0833, 2021). A site's number counts its element's sites in the structure's order.", "Spin–orbit coupling is left out, which can move the gradients at and beside Pt and In. In our tests it moved some heavy elements' by next to nothing, and Bi's in Bi₂Se₃ by over half.", "We haven't compared a gradient at Pt with measurement, so the known error doesn't cover it."], "caution": "Some of these results are doubtful; see the notes after them.", "structure": {"cell": {"a": 8.112, "b": 11.967, "c": 4.951, "beta": 103.53}, "sites": [["Mg", "4g", 0, 0.2516, 0], ["Mg", "4i", 0.384, 0, 0.1995], ["Mg", "8j", 0.1931, 0.1332, 0.5748], ["Pt", "4h", 0, 0.3185, 0.5], ["In", "2a", 0, 0, 0]], "relaxed_in": "r²SCAN", "starting_structure": "a calculated one from the Alexandria database"}, "values": {"sites": {"Mg1": {"Vzz_1e21_V_per_m2": -3.31, "asymmetry": 0.75, "isotope": "25Mg", "quadrupole_coupling_size_MHz": 15.9, "highest_NQR_line_MHz": 4.39}, "Mg2": {"Vzz_1e21_V_per_m2": 1.27, "asymmetry": 0.93, "isotope": "25Mg", "quadrupole_coupling_size_MHz": 6.11, "highest_NQR_line_MHz": 1.63}, "Mg3": {"Vzz_1e21_V_per_m2": -1.64, "asymmetry": 0.92, "isotope": "25Mg", "quadrupole_coupling_size_MHz": 7.89, "highest_NQR_line_MHz": 2.11}, "Pt": {"Vzz_1e21_V_per_m2": -5.75, "asymmetry": 0.02, "Vzz_axis": "at 25° to its shortest bond (to Mg)"}, "In": {"Vzz_1e21_V_per_m2": 3.59, "asymmetry": 0.46, "isotope": "115In", "quadrupole_coupling_size_MHz": 67.1, "highest_NQR_line_MHz": 11.0}}}, "ground_state": {"method": "r²SCAN", "program": "dft", "energy_above_hull_meV_per_atom": 53, "magnetic_order": "none"}, "notes_on_the_results": {"notes": ["At Pt, a coarser mesh of k-points changes the gradient by 9%.", "By Löwdin's projections in the DFT code, Pt's d orbitals hold 9.58 electrons, and dxy + dx²−y² − (dxz + dyz)/2 − dz² is +0.01, with z along the axis of Vzz. These counts move charge from anions to cations, so they compare only between sites with like neighbours, and to about 0.03 electron. A positive imbalance makes Vzz more positive, but uneven p orbitals, which aren't counted, often outweigh it.", "The gradient at Pt is what is left of large parts that cancel.", "At Mg1, Mg2, Mg3 and In, a coarser mesh of k-points may change the gradient by up to a quarter, or by 0.04 × 10²¹ V/m² where it is small.", "Where the asymmetry is near 1, Vzz's sign and axis say little."]}, "run_times": {"this_property": ["r²SCAN single point with electric field gradients (11 atoms, 896 k-points): 2.0 min on 4 vCPUs (Intel Xeon).", "r²SCAN single point with electric field gradients on a coarser k-mesh as a check (11 atoms, 360 k-points): 62 s on 4 vCPUs (Intel Xeon).", "r²SCAN single point (11 atoms, 360 k-points): 16 s on 16 vCPUs (AMD EPYC).", "Together these used 16 vCPU-minutes."]}}